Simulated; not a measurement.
{"title": "A matched pair for the selective deposition of Ru: Ru(EtCp)₂, with AcOH as the inhibitor, on W(110) and on SiOCH", "precursor": "Ru(EtCp)₂ [bis(ethylcyclopentadienyl)ruthenium]", "inhibitor": "AcOH [acetic acid]", "co-reactant": "H₂ [hydrogen]", "series": ["Selective deposition: Ru(EtCp)₂ [bis(ethylcyclopentadienyl)ruthenium], after AcOH [acetic acid], on two surfaces. The first is each member in turn, and the second is methylated amorphous SiO₂ (a model of SiOCH), with 2.8 Si–CH₃ and 1.4 OH per nm²", "Selective deposition: Ru(EtCp)₂ [bis(ethylcyclopentadienyl)ruthenium], after each inhibitor, on two surfaces. The first is bare W(110), and the second is methylated amorphous SiO₂ (a model of SiOCH), with 2.8 Si–CH₃ and 1.4 OH per nm²"], "method": "Plane-wave PAW DFT, on periodic slabs. Learned potentials quenched any glass and proposed the poses and paths, and r²SCAN+rVV10 refined the lowest, so it gives the structures, bond lengths and charges. The other functionals' energies are single points on those structures, with hybrids only where the slab has a gap. A lower pose or path may exist, and only a few sorts of first reaction were searched. On a layer those were up to three sorts at what is left of the surface, and one attack on the inhibitor.", "known_errors": "Such calculations failed our test of whether they predict a measured selectivity. A kinetic rule, which we fixed beforehand, turned their energies into a call of growth on one surface, on the other, or with no selectivity. It was right for 22 of 50 published cases (44%), where always saying “no selectivity” is right for 25. Of the 25 selective cases it got 6 and had 3 backwards, and it called 9 of the other 25 selective. Where all the functionals agreed it was right for 19 of 38. On 24 further cases it got 11, as does that same guess. This tests the slabs, the energies and that rule together, and says nothing of any one energy's accuracy. The simpler comparisons of rates that are given here weren't tested themselves, and neither they nor the methods' agreement should be read as a forecast of whether or where a film grows. Each surface is one small, ideal patch, which is taken to stay as it is. A rate is that of the most reactive site that was found, however scarce, so a face with few such sites can seem as reactive as one with many. Steps, grain boundaries, dirt, later reactions, the precursor's decomposition in the gas and the growth of nuclei are left out, so a ratio of first steps' rates isn't a film's selectivity. This method's transition states missed our check against measurements: r²SCAN+rVV10 put 18 of 19, mostly of small molecules on silicon and metals, lower against the gas than experiments do, and was off by 0.38 eV on average (76% of their mean size, or 3.7 decades in a rate at 250 °C), and rev-vdW-DF2 by 0.30 eV (59%). A second check judged r²SCAN+rVV10's mean errors by pass marks that we fixed beforehand. Its measurements are mostly of small molecules, and its desorptions mostly of weakly bound ones, near 200 K. The 55 free-energy barriers to desorption from metals were 22% off, mostly too high, which passes, but is no better than guessing one value for all (rev-vdW-DF2 was 30% off, mostly too low, and misses). Without Au and Ag r²SCAN+rVV10's error is 32%, which would miss. The 31 on bare oxides and graphite were 18% off, which passes (rev-vdW-DF2 was 29% off, and misses). The 20 prefactors of desorption were 1.5 decades off, mostly too high, which only just passes, but is no better than guessing one value for all. The 16 free-energy barriers to a first reaction on metals were 26% off, mostly too low, which misses (rev-vdW-DF2 was 26% off, mostly too low, and misses). The 14 free-energy barriers to a layer's decomposition on metals were 51% off, mostly too high, which misses, and is no better than guessing one value for all (rev-vdW-DF2 was 50% off, and misses). The worst was four times too high, in a perfect layer that left its fragments no free site, and 3 more layers gave no value. The 10 chances that a precursor reacts at a collision were 4.2 decades off, too high in 8, which misses, and is no better than guessing one value for all (rev-vdW-DF2 was 4.0 decades off, too high in 8, and misses). About half of those references are our estimates from the dose that saturates a face, whereas the calculation is for its best site. The 12 chances that H₂ or CH₄ reacts at a collision with a metal were 1.6 decades off, too high in 12, which passes (rev-vdW-DF2 was 1.0 decades off, too high in 10, and passes). The 43 full layers' densities were 27% off, which misses. On metals the outcome was right for 42 of 43 molecules that react on heating, and 18 of 27 that leave whole, which misses. Another 5 of its slowest cases hadn't ended. No rate was checked for a precursor of Mo, Ru or Hf, on a native oxide, or for any precursor on a layer. The SiOCH slab may not be in its lowest form. ", "definitions": "Energies are electronic ones, in eV, with no zero-point term. A binding energy, a top and a reaction energy count from the surface and the molecule apart, and are negative where they lie lower. A reaction's top is its highest saddle, or what stands in for one, and its products may lie higher still. Its barrier is that top above the whole molecule's bound state, as it's given. No barrier was searched between that state and the gas or a path's start, so the desorption barrier is taken as the binding's size. A reaction's values are those of the site where its path was followed, and its product may lie lower at another. A table of the fastest reaction's rates takes each method's own fastest at each temperature. But on a layer each reaction's way in from the gas was followed too, and gives the top where it's the harder step. A layer's loss counts from the intact layer, with any co-reactant apart. It's that of one of the better-held molecules, so a weaker one may go sooner, and the last ones later. A method that has no value for it is given r²SCAN+rVV10's in the fates. Those and the uptakes are a freshly dosed layer's, before any co-reactant. A star marks what is bound to the surface, and ·H a molecule or ligand that has taken up a hydrogen.", "rates": {"about": "Rates are by transition-state theory, from each named method's energies on r²SCAN+rVV10's structures, with a value for each temperature. The spread is the range of the methods' logarithms. rev-vdW-DF2 and optB88-vdW are close kin, so their agreement shows little. Gases are ideal, with their translation, rigid rotation, symmetry number and spin. Calculated vibrations are r²SCAN+rVV10's harmonic ones, of the whole molecule and of the surface's light atoms that it engages. A small imaginary one counts as real, and any under 50 cm⁻¹ is raised to that. Estimated vibrations come from a rule of ours, which turns a gas's rigid motions into soft vibrations and is fitted to calculated ones, so their prefactors are only typical ones. On 919 calculated states, most of them outside that fit, it misses the free energy's thermal part by 12% on average (about 13-fold in a rate at 280 °C), and by far more with bulky ligands, so it's shifted to match a like calculated state where there is one. For a bulky precursor that is bonded or reacting on an insulator's layer, that shift instead comes from fits of ours to how tightly its structure is held, made on about 4,000 calculated states. With each face left out in turn, they miss those states' thermal part by 5% on average (about threefold in a rate at 250 °C). They're less sure in the most crowded states, and at a top that is no saddle. On a conductor's layer the same fits are used, and are less sure, since they were made on insulators. They're corrected there by half of their mean miss on the clean face, for that precursor or else for others. Every site is taken to cover 0.2 nm², to match the calculated one, to ignore its neighbours and to trap each molecule that strikes it while it's empty. Desorption follows from that by detailed balance. “At once” marks a constant over kT/h, about 10¹³ s⁻¹, where this theory fails and no spread is given. A reaction's rate is how fast an unreacted site is converted for good, if that were its only reaction. A product can fall back until its by-product leaves, or until a further step uses it up, which is assumed to take a second. Only the time that a site spends unreacted is counted, so a rate can exceed that step's. A layer's group that leaves as a molecule counts as lost only once it's in the gas. An H atom that splits off an arriving molecule on a metal is assumed not to return. The rate includes the wait for a molecule, so it can't exceed the collisions, and methods that all reach that limit may still differ on the barrier. Tunnelling, other conformers and a weakly bound molecule's free gliding are left out, so the spread isn't the whole error. These are single steps on an ideal face, and not rates of growth.", "celsius": [150, 250, 350], "pressures_Pa": {"precursor": 10, "inhibitor": 100, "co-reactant": 100}}, "surfaces": {"W(110)": {"is": "bare W(110)", "work_function_eV": {"r²SCAN+rVV10": 4.99}}, "SiOCH": {"is": "methylated amorphous SiO₂ (a model of SiOCH), with 2.8 Si–CH₃ and 1.4 OH per nm²", "note": "This is one patch of 1.5 nm² of one glass, whose sites differ from each other and from other patches'. It has strained small rings, and hollows about 5 Å deep. Its methyls are all on top, where a real low-k film also has them inside, and often pores.", "slab's_band_edges_from_the_vacuum_eV": {"r²SCAN+rVV10": {"highest_filled": -7.73, "lowest_empty": -1.43}, "HSE06-D3(BJ)": {"highest_filled": -8.57, "lowest_empty": -1.24}}}}, "precursor_on_the_clean_surfaces": {"W(110)": {"doubts": ["Some of these results are doubtful; see the notes after them."], "whole_molecule": {"held_by": "4 bonds between its Ru and the face's W and 10 bonds between its C and the face's W", "shortest_distances_Å": {"its Ru to the face's W": 2.47, "its C to the face's W": 2.15}, "its_most_stretched_bond": "Ru–C, by 53%", "bader_charge_of_the_bound_molecule_e": -2.19, "binding_energy_eV": {"r²SCAN+rVV10": -4.36, "rev-vdW-DF2": -3.82, "optB88-vdW": -3.54, "spread": "0.82 eV (19%)"}, "vibrations": "calculated"}, "fastest_reaction_by_r²SCAN+rVV10_at_250_C": {"equation": "Ru(EtCp)₂ → C₁₄H₁₇Ru* + H*, by C–H scission", "doubts": ["Some of these results are doubtful; see the notes after them."], "sort": "scission of one of its C–H bonds", "lengths_at_its_top_Å": {"C–H, parting": 1.49}, "bader_charge_of_the_gas's_atoms_at_its_end_e": -2.66, "vibrations": "calculated", "log10_prefactor_per_second_at_250_C": 13.3, "notes_on_the_results": {"doubts": ["On its path the molecule comes near its periodic image, so the values include that contact."]}}, "other_reactions": [{"equation": "Ru(EtCp)₂ → Ru(EtCp)* + EtCp*", "doubts": ["Some of these results are doubtful; see the notes after them."], "notes_on_the_results": {"doubts": ["At 250 °C its product mostly falls back.", "One of its bonds parts where no saddle was located, so its saddle is that of another stage.", "On its path the molecule comes near its periodic image, so the values include that contact."]}}], "notes_on_the_results": {"doubts": ["The bound molecule comes within 2.7 Å of its periodic image, so its energy includes that contact.", "The bound molecule has a bond far longer than in the gas (Ru–C, by 53%), so it's only loosely called whole. Its binding, and the barriers that count from it, are those of a molecule that has already opened or partly come apart."]}}, "SiOCH": {"cell": "1.45 nm², 109 atoms before the gas, 1×1 k-points and 540 eV", "whole_molecule": {"held_by": "no bond or hydrogen bond, going by distances", "shortest_distances_Å": {"its C to the face's H": 2.1}, "bader_charge_of_the_bound_molecule_e": 0.03, "binding_energy_eV": {"r²SCAN+rVV10": -0.84, "rev-vdW-DF2": -0.77, "optB88-vdW": -1.1, "HSE06-D3(BJ)": -0.97, "ωB97M-V": -0.9, "spread": "0.33 eV (39%)"}, "vibrations": "calculated", "desorption": {"log10_prefactor_per_second_at_250_C": 17.3, "log10_rate_constant_per_second": {"r²SCAN+rVV10": [8.6, 10.3, 11.4], "rev-vdW-DF2": [9.3, 10.9, 11.9], "optB88-vdW": [5.5, 7.8, 9.3], "HSE06-D3(BJ)": [7.0, 9.0, 10.3], "ωB97M-V": [7.8, 9.6, 10.8], "spread": [3.8, 3.1, 2.6]}}}, "fastest_reaction_by_r²SCAN+rVV10_at_250_C": {"equation": "O–H* + Ru(EtCp)₂ → O–Ru(EtCp)* + EtCpH", "doubts": ["Some of these results are doubtful; see the notes after them."], "sort": "exchange of its EtCp with the face's O–H", "lengths_at_its_top_Å": {"O–H, parting": 1.24, "H–C, forming": 1.35, "Ru–O, forming": 2.17}, "reaction_energy_with_the_by_product_in_the_gas_eV": {"r²SCAN+rVV10": 1.98, "rev-vdW-DF2": 1.89, "optB88-vdW": 1.57, "HSE06-D3(BJ)": 1.96, "ωB97M-V": 2.02, "spread": "0.45 eV (23%)"}, "desorption_barrier_of_the_by_product_eV": {"r²SCAN+rVV10": 1.73, "rev-vdW-DF2": 1.62, "optB88-vdW": 1.71, "HSE06-D3(BJ)": 1.57, "ωB97M-V": 1.57, "spread": "0.16 eV (9%)"}, "vibrations": "calculated", "log10_prefactor_per_second_at_250_C": 12.2, "notes_on_the_results": {"doubts": ["A stretch of its way has no located saddle, and a higher one may lie there."]}}}}, "inhibitor_on_the_clean_surfaces": {"W(110)": {"doubts": ["Some of these results are doubtful; see the notes after them."], "whole_molecule": {"held_by": "1 bond between its C and the face's W and 3 bonds between its O and the face's W", "shortest_distances_Å": {"its C to the face's W": 2.2, "its O to the face's W": 2.11}, "its_most_stretched_bond": "C–O, by 21%", "bader_charge_of_the_bound_molecule_e": -1.06, "binding_energy_eV": {"r²SCAN+rVV10": -2.12, "rev-vdW-DF2": -1.82, "optB88-vdW": -1.83, "spread": "0.30 eV (14%)"}, "vibrations": "calculated", "desorption": {"log10_prefactor_per_second_at_250_C": 18.9, "log10_rate_constant_per_second": {"r²SCAN+rVV10": [-5.9, -1.2, 2.0], "rev-vdW-DF2": [-2.4, 1.7, 4.5], "optB88-vdW": [-2.5, 1.6, 4.4], "spread": [3.5, 2.9, 2.5]}}}, "fastest_reaction_by_r²SCAN+rVV10_at_250_C": {"equation": "AcOH → OAc* + H*, by O–H scission", "sort": "scission of its O–H bond", "lengths_at_its_top_Å": {"O–H, parting": 1.28}, "bader_charge_of_the_gas's_atoms_at_its_end_e": -1.18, "vibrations": "calculated and estimated", "log10_prefactor_per_second_at_250_C": 15.1}, "other_reactions": [{"equation": "AcOH → C₂H₃O₂* + H*, by C–H scission", "doubts": ["Some of these results are doubtful; see the notes after them."], "notes_on_the_results": {"doubts": ["Its reaction energy is that of a lower form of the product, to which no way was calculated."]}}], "notes_on_the_results": {"doubts": ["The bound molecule has a bond far longer than in the gas (C–O, by 21%), so it's only loosely called whole."]}}, "SiOCH": {"cell": "1.45 nm², 109 atoms before the gas, 1×1 k-points and 540 eV", "doubts": ["Some of these results are doubtful; see the notes after them."], "whole_molecule": {"held_by": "1 hydrogen bond between its O and the face's H and 1 hydrogen bond between its H and the face's O", "shortest_distances_Å": {"its O to the face's H": 1.76, "its H to the face's O": 1.98}, "bader_charge_of_the_bound_molecule_e": 0.01, "binding_energy_eV": {"r²SCAN+rVV10": -0.85, "rev-vdW-DF2": -0.79, "optB88-vdW": -0.95, "HSE06-D3(BJ)": -0.86, "ωB97M-V": -0.85, "spread": "0.16 eV (19%)"}, "vibrations": "calculated", "desorption": {"log10_prefactor_per_second_at_250_C": 17.1, "log10_rate_constant_per_second": {"r²SCAN+rVV10": [8.2, 9.9, 11.1], "rev-vdW-DF2": [8.9, 10.5, 11.5], "optB88-vdW": [7.0, 8.9, 10.2], "HSE06-D3(BJ)": [8.1, 9.9, 11.0], "ωB97M-V": [8.2, 9.9, 11.1], "spread": [1.9, 1.6, 1.3]}}}, "fastest_reaction_by_r²SCAN+rVV10_at_250_C": {"equation": "OH* + AcOH → OAc* + H₂O", "sort": "condensation of its O–H with the face's O–H group", "lengths_at_its_top_Å": {"O–H, parting": 1.18, "Si–O, parting": 1.8, "H–O, forming": 1.21, "Si–O, forming": 1.83}, "reaction_energy_with_the_by_product_in_the_gas_eV": {"r²SCAN+rVV10": 0.08, "rev-vdW-DF2": 0.09, "optB88-vdW": 0.02, "HSE06-D3(BJ)": 0.06, "ωB97M-V": 0.04, "spread": "0.07 eV"}, "desorption_barrier_of_the_by_product_eV": {"r²SCAN+rVV10": 0.4, "rev-vdW-DF2": 0.36, "optB88-vdW": 0.4, "HSE06-D3(BJ)": 0.39, "ωB97M-V": 0.37, "spread": "0.04 eV (10%)"}, "vibrations": "calculated", "log10_prefactor_per_second_at_250_C": 11.6}, "other_reactions": [{"equation": "AcOH → OAc* + H*, by O–H scission, opening one of the face's Si–O bonds", "notes_on_the_results": {"doubts": ["At 250 °C its product mostly falls back."]}}], "notes_on_the_results": {"doubts": ["The search for poses also met a reacted state (AcOH → C₂H₄O₂(CH₃)*, with what it took from the face in brackets) at about -1.0 eV in r²SCAN+rVV10, below the bound molecule and every product on the surface that is given. No path to it is given, so the molecule may be held more firmly than these values and rates suggest."]}}}, "inhibitor_layers": {"W(110)": {"molecules_in_the_cell": 11, "molecules_per_nm2": 7.4, "height_Å": 4.7, "bonds_to_the_face": {"O–W": {"for_each_molecule": 1.9, "mean_Å": 2.08}}, "share_of_the_face_hidden_from_above": 0.98, "widest_opening_from_above_Å": 0.5, "widest_opening_with_one_missing_Å": 0.9, "energy_of_adding_the_first_eV": {"r²SCAN+rVV10": -2.27, "rev-vdW-DF2": -2.1, "optB88-vdW": -2.2, "spread": "0.17 eV (7%)"}, "loss_by_heat": {"equation": "C₂H₃O₂* → C₂H₃O* + O*", "doubts": ["An acid's layer on a metal may also decompose by C–H scission, which wasn't searched, and so may go far sooner than this.", "Some of these results are doubtful; see the notes after them."], "reaction_energy_eV": {"r²SCAN+rVV10": 2.0, "rev-vdW-DF2": 1.94, "optB88-vdW": 1.96, "spread": "0.06 eV (3%)"}, "vibrations": "calculated and estimated", "log10_rate_of_crossing_its_top_per_molecule_per_second": {"r²SCAN+rVV10": [-12.4, -7.5, -4.1], "rev-vdW-DF2": [-11.5, -6.8, -3.5], "optB88-vdW": [-12.0, -7.2, -3.9], "spread": [0.9, 0.7, 0.6]}, "notes_on_the_results": {"doubts": ["By r²SCAN+rVV10 at 250 °C its product mostly falls back, so its rate of crossing is an upper limit on its decomposing by this path.", "In C₂H₃O₂* → C₂H₃O* + O* nothing was followed to the gas. Its products lie where the path ended, which may be far above their lowest places. So the molecule may decompose nearly as fast as it crosses that top.", "The layer is crowded, in that its weakest molecule gains 1.5 eV less than a lone one in r²SCAN+rVV10. Any one molecule's loss can relieve that, so a fast loss may only thin the layer."]}}, "loss_by_H₂": {"equation": "C₂H₃O₂* + H₂ → AcOH + H*", "doubts": ["Some of these results are doubtful; see the notes after them."], "reaction_energy_with_the_by_product_in_the_gas_eV": {"r²SCAN+rVV10": 1.76, "rev-vdW-DF2": 1.6, "optB88-vdW": 1.8, "spread": "0.20 eV (11%)"}, "vibrations": "calculated", "log10_rate_per_molecule_per_second": {"r²SCAN+rVV10": [-16.1, -12.2, -9.5], "rev-vdW-DF2": [-16.7, -12.7, -10.0], "optB88-vdW": [-17.1, -13.0, -10.2], "spread": [1.0, 0.8, 0.7]}, "notes_on_the_results": {"doubts": ["The layer is crowded, in that its weakest molecule gains 1.5 eV less than a lone one in r²SCAN+rVV10. Any one molecule's loss can relieve that, so a fast loss may only thin the layer."]}}}, "SiOCH": {"form": "a layer of C₂H₃O₂ from AcOH, held by O–Si bonds, in place of some of the face's OH (AcOH + OH* → C₂H₃O₂* + H₂O)", "doubts": ["Some of these results are doubtful; see the notes after them."], "molecules_in_the_cell": 1, "molecules_per_nm2": 0.7, "height_Å": 2.2, "bonds_to_the_face": {"O–Si": {"for_each_molecule": 1.0, "mean_Å": 1.66}}, "share_of_the_face_hidden_from_above": 0.12, "widest_opening_from_above_Å": 12.2, "face's_protons_left_in_the_cell": {"O–H": 1}, "energy_of_adding_the_first_eV": {"r²SCAN+rVV10": 0.01, "rev-vdW-DF2": 0.06, "optB88-vdW": -0.03, "HSE06-D3(BJ)": 0.01, "ωB97M-V": -0.04, "spread": "0.10 eV"}, "loss_by_H₂": {"equation": "C₂H₃O₂* + H₂ → AcOH + H*", "reaction_energy_with_the_by_product_in_the_gas_eV": {"r²SCAN+rVV10": 1.08, "rev-vdW-DF2": 0.92, "optB88-vdW": 1.07, "HSE06-D3(BJ)": 0.93, "ωB97M-V": 1.06, "spread": "0.16 eV (15%)"}, "vibrations": "calculated", "log10_rate_per_molecule_per_second": {"r²SCAN+rVV10": [-14.5, -11.2, -8.9], "rev-vdW-DF2": [-13.9, -10.6, -8.4], "optB88-vdW": [-14.7, -11.3, -8.9], "HSE06-D3(BJ)": [-14.0, -10.7, -8.5], "ωB97M-V": [-16.7, -12.9, -10.3], "spread": [2.8, 2.3, 1.9]}}, "notes_on_the_results": {"doubts": ["Molecules in another form might fill that."]}}}, "precursor_on_a_full_layer": {"W(110)": {"cell": "1.48 nm², with 161 atoms in the slab and its layer, 2×2 k-points and a cutoff of 540 eV", "whole_molecule": {"held_by": "no bond or hydrogen bond, going by distances", "shortest_distances_Å": {"its H to an inhibitor's O": 2.57}, "height_of_its_Ru_above_the_undisturbed_layer's_highest_heavy_atom_Å": 4.8, "bader_charge_of_the_bound_molecule_e": 0.0, "binding_energy_eV": {"r²SCAN+rVV10": -0.6, "rev-vdW-DF2": -0.51, "optB88-vdW": -0.74, "spread": "0.23 eV (38%)"}, "vibrations": "estimated", "desorption": {"log10_rate_constant_per_second": {"r²SCAN+rVV10": [12.4, "at once", "at once"], "rev-vdW-DF2": ["at once", "at once", "at once"], "optB88-vdW": [10.8, 12.3, "at once"]}}}}, "SiOCH": {"cell": "1.45 nm², with 114 atoms in the slab and its layer, 1×1 k-points and a cutoff of 540 eV", "whole_molecule": {"held_by": "no bond or hydrogen bond, going by distances", "shortest_distances_Å": {"its H to the face's O": 2.48}, "height_of_its_Ru_above_the_undisturbed_layer's_highest_heavy_atom_Å": 1.3, "bader_charge_of_the_bound_molecule_e": 0.02, "binding_energy_eV": {"r²SCAN+rVV10": -0.69, "rev-vdW-DF2": -0.62, "optB88-vdW": -0.95, "HSE06-D3(BJ)": -0.8, "ωB97M-V": -0.79, "spread": "0.33 eV (48%)"}, "vibrations": "estimated", "desorption": {"log10_prefactor_per_second_at_250_C": 18.2, "log10_rate_constant_per_second": {"r²SCAN+rVV10": [11.4, 12.7, "at once"], "rev-vdW-DF2": [12.2, "at once", "at once"], "optB88-vdW": [8.3, 10.2, 11.5], "HSE06-D3(BJ)": [10.0, 11.6, 12.7], "ωB97M-V": [10.2, 11.7, 12.8], "spread": [3.9, null, null]}}}, "fastest_reaction_by_r²SCAN+rVV10_at_250_C": {"equation": "O–H* + Ru(EtCp)₂ → O–Ru(EtCp)* + EtCpH", "sort": "exchange of its EtCp with the face's O–H", "lengths_at_its_top_Å": {"O–H, parting": 1.24, "H–C, forming": 1.36, "Ru–O, forming": 2.15}, "reaction_energy_with_the_by_product_in_the_gas_eV": {"r²SCAN+rVV10": 2.5, "rev-vdW-DF2": 2.48, "optB88-vdW": 2.11, "HSE06-D3(BJ)": 2.48, "ωB97M-V": 2.49, "spread": "0.39 eV (16%)"}, "desorption_barrier_of_the_by_product_eV": {"r²SCAN+rVV10": 1.55, "rev-vdW-DF2": 1.48, "optB88-vdW": 1.63, "HSE06-D3(BJ)": 1.36, "ωB97M-V": 1.36, "spread": "0.27 eV (17%)"}, "vibrations": "estimated", "log10_prefactor_per_second_at_250_C": 13.0}}}, "precursor_on_a_layer_with_one_molecule_missing": {"W(110)": {"cell": "1.48 nm², with 154 atoms in the slab and its layer, 2×2 k-points and a cutoff of 540 eV", "whole_molecule": {"held_by": "no bond or hydrogen bond, going by distances", "shortest_distances_Å": {"its C to an inhibitor's C": 3.27}, "height_of_its_Ru_above_the_undisturbed_layer's_highest_heavy_atom_Å": 4.9, "bader_charge_of_the_bound_molecule_e": 0.01, "binding_energy_eV": {"r²SCAN+rVV10": -0.46, "rev-vdW-DF2": -0.36, "optB88-vdW": -0.54, "spread": "0.18 eV (39%)"}, "vibrations": "estimated", "desorption": {"log10_rate_constant_per_second": {"r²SCAN+rVV10": ["at once", "at once", "at once"], "rev-vdW-DF2": ["at once", "at once", "at once"], "optB88-vdW": ["at once", "at once", "at once"]}}}, "fastest_reaction_by_r²SCAN+rVV10_at_250_C": {"equation": "Ru(EtCp)₂ → C₁₄H₁₇Ru* + H*, by C–H scission", "doubts": ["Some of these results are doubtful; see the notes after them."], "sort": "scission of one of its C–H bonds", "lengths_at_its_top_Å": {"C–H, parting": 1.69}, "reaction_energy_eV": {"r²SCAN+rVV10": 0.89, "rev-vdW-DF2": 1.26, "optB88-vdW": 1.05, "spread": "0.37 eV (42%)"}, "vibrations": "estimated", "log10_prefactor_per_second_at_250_C": 12.4, "notes_on_the_results": {"doubts": ["By r²SCAN+rVV10 at 250 °C its H could return within a second, so its rate holds only if that H is carried off."]}}}, "SiOCH": "The cell holds one molecule, so this is the clean surface."}, "comparison": {"about": "These are calculated steps on ideal slabs, and no forecast of whether or where a film grows, even where the methods agree. A rule that we built on such steps called 22 of 50 published cases of selective deposition rightly (44%), where always saying “no selectivity” gets 25. What follows comes from the same states as the rates above. The precursor's uptake is how often an empty site gains it for at least a second. Where the bound molecule stays that long, every collision is assumed to count, less any that a calculated saddle before that state turns back. Otherwise it's the collisions times the chance of its likeliest reaction that leaves its central atom there. It has a range where a product can fall back or carry that atom off, or where the whole molecule, if it ignored its neighbours, would fill most sites but leaves within a second, as the further step that uses that state up takes a second or no time. Where r²SCAN+rVV10 has a by-product leave within that second, its calculated exit is the further step, and gives no range. By our own criterion the inhibitor stays where a lone molecule takes the layer's form within 100 s at 100 Pa, and then can't return to the gas within a second. A form that loses an H to a metal, or an acidic one to a bare metallic nitride's N or a metal's adsorbed O (whose hop to the metal is assumed), stays instead unless it's over 0.2 eV uphill in free energy, with that H adsorbed or gone as H₂ at 0.1 Pa, and always where we lack the H's energy. The layer is then taken to be complete, unless heat removes one of its molecules, or takes one over the top of a scission on a metal (other than a β hydrogen's), within a second, which may only thin it, and the precursor then has no rate. Nor has it where a form that wouldn't last crosses such a top, or loses one of two fragments other than H, sooner than it returns to the gas. Otherwise, where no form stays the surface is taken to be clean, though a few molecules may still break there, and where only another form does, whose layer wasn't calculated, the precursor has no rate. A layer is full by our own cut-off on what a further molecule gains, and a missing molecule's site is as it was before the inhibitor came. Further bonds, cross-links and reactions of a molecule's leftover ligands are left out, and only a few sorts of loss were searched. A form that has given off a by-product is assumed not to return, though on a hydroxylated oxide it might, by taking a neighbouring OH's proton.", "the_inhibitor's_fate": {"W(110)": {"note": "These leave out a possible way of decomposing, which wasn't searched.", "r²SCAN+rVV10": ["stays", "stays", "stays"], "rev-vdW-DF2": ["stays", "stays", "stays but may not fill its layer"], "optB88-vdW": ["stays", "stays", "stays"]}, "SiOCH": {"note": "These leave out its decomposition, which has no calculated rate.", "r²SCAN+rVV10": ["stays", "stays", "stays"], "rev-vdW-DF2": ["stays", "stays", "stays"], "optB88-vdW": ["stays", "stays", "stays"], "HSE06-D3(BJ)": ["stays", "stays", "stays"], "ωB97M-V": ["stays", "stays", "stays"]}}, "log10_of_the_precursor's_uptake_on_W(110)_over_that_on_SiOCH": {"without the inhibitor": {"r²SCAN+rVV10": ["18.8 to 22.8", 18.6, 15.6], "rev-vdW-DF2": ["19.1 to 22.0", 17.8, 15.0], "optB88-vdW": ["14.4 to 18.1", 14.7, 12.4], "spread": [4.7, 3.9, 3.2]}}, "at_250_C": {"the inhibitor": "By r²SCAN+rVV10, on W(110) the inhibitor stays, and on SiOCH it stays. On W(110) the layer may decompose far sooner than calculated, by a scission that wasn't searched. On SiOCH the layer that we call full hides only 12% of the face, not counting any groups of the face's own. On SiOCH no rate is given for the layer's loss by heat.", "without the inhibitor": "By r²SCAN+rVV10, on W(110) the precursor binds by 4.4 eV and stays, and is assumed to be taken up at every collision, which is an upper limit, as any barrier on its way in is left out. On W(110) its bound state already has a bond far longer than in the gas, and so is partly reacted. On SiOCH the precursor is taken up by reacting (O–H* + Ru(EtCp)₂ → O–Ru(EtCp)* + EtCpH), at under 10^-10 s⁻¹. On SiOCH part of that reaction's way has no calculated top, so the rate may be too high. Its calculated uptake is at least tenfold faster on W(110) by all 3 methods."}}, "run_times": {"about": "Measured hours of all the calculations that this pair draws on, most of which other records share. A card is a GPU.", "programs": ["dft", "dft", "PET-MAD-S 1.6.0", "dft-python", "simple-dftd3 1.7"], "r²SCAN+rVV10": {"core_hours": 1176.61, "card_hours": 0.28}, "rev-vdW-DF2": {"core_hours": 199.25}, "optB88-vdW": {"core_hours": 185.86}, "HSE06-D3(BJ)": {"core_hours": 1.26, "card_hours": 0.15}, "ωB97M-V": {"core_hours": 6.27, "card_hours": 0.33}, "searches, and other runs": {"core_hours": 650.75, "card_hours": 0.22}}}